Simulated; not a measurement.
{"formula": "SrLaAuSe2S", "space_group": "Cmcm", "property": "orbital make-up of the electronic states", "method": {"name": "r²SCAN+rVV10, with Löwdin's projections of the states", "program": "our DFT code", "known_error": "In our tests on 61 crystals, our DFT code and VASP agreed within 0.05 eV on a centre and 1 point on a share nine times in ten, but another choice of orbitals often changes a share by 10 to 60% of itself, and typically moves a centre by 0.1 eV, or by 0.3 for an early metal's d and 0.7 for a metal's p."}, "notes": ["Our DFT code projects the states on free atoms' orbitals, made orthogonal by Löwdin's method, and our own script averages over energy, so counts and shares are approximate.", "A shell's centre is the mean energy of the middle 80% of its filled states, over all its element's atoms, and its marks are the means around their 10% and 90% points. Its count includes its share of the bonds, so a formally empty shell has one too.", "Energies are from the valence-band top, and states are counted down to −12 eV, or −17 for La 5d, Se 4p and S 3p. A shell may have gaps between its marks, so its centre is a mean and needn't be a level. Weight in a distant band can pull a mark far out, and the centre too.", "The shares of the highest filled and the lowest empty state are means over any states that are degenerate with them. Those within 0.3 eV can differ, since a flatter band nearby can outweigh that state.", "The rest of the states lies in shells that aren't named, such as most elements' outer s, or in no orbital, as between the atoms. At the lowest empty state it is so large that the named shells are a poor description. Most metals' empty p shells aren't projected on, so their neighbours' counts and shares take in part of that weight.", "The empty d shell of Sr is projected on for the shares, and not for the counts.", "The d shells of Sr and La are wide enough to take in part of the neighbours' states, so their weight in the filled states can be too high.", "The f shell of La is empty in the free atom, so its count is mixed in from other states, and its weight in the filled states depends much on the projection.", "r²SCAN puts the empty f levels of La too low, so their share of the lowest empty states can be too high.", "These states are calculated without spin–orbit coupling, which would split Au 5d and Se 4p.", "The remaining notes are on the crystal's structure and ground state.", "The gap in r²SCAN+rVV10 is typically 20 to 30% too narrow, by our tests."], "values": {"filled_shells": {"La 5d": {"electrons_per_atom": 1.9, "centre_eV": null, "lower_mark_eV": null, "upper_mark_eV": -0.9}, "La 4f": {"electrons_per_atom": 0.2, "centre_eV": -1.37, "lower_mark_eV": -3.9, "upper_mark_eV": -0.4}, "Au 5d": {"electrons_per_atom": 9.6, "centre_eV": -3.72, "lower_mark_eV": -4.8, "upper_mark_eV": -1.2}, "Se 4p": {"electrons_per_atom": 4.9, "centre_eV": -2.13, "lower_mark_eV": -4.4, "upper_mark_eV": -0.6}, "S 3p": {"electrons_per_atom": 4.9, "centre_eV": -2.96, "lower_mark_eV": -5.1, "upper_mark_eV": -0.8}}, "shares_within_0.3_eV_of_the_valence_band_top_percent": {"Se 4p": 47, "S 3p": 20, "Au 5d": 20, "La 4f": 4, "La 5d": 3, "Sr 4d": 2, "the rest": 4}, "shares_within_0.3_eV_of_the_conduction_band_bottom_percent": {"La 5d": 34, "Se 4p": 10, "Sr 4d": 10, "S 3p": 5, "La 4f": 3, "Au 5d": 3, "the rest": 35}, "shares_of_the_highest_filled_state_percent": {"Se 4p": 46, "S 3p": 26, "Au 5d": 20, "La 4f": 5, "the rest": 1}, "shares_of_the_lowest_empty_state_percent": {"Se 4p": 13, "La 5d": 10, "S 3p": 6, "Au 5d": 1, "the rest": 70}}, "structure": {"cell": {"a": 4.209, "b": 13.619, "c": 10.739}, "sites": [["Sr", "4c", 0, 0.2572, 0.25], ["La", "4a", 0, 0, 0], ["Au", "4c", 0, 0.5266, 0.25], ["Se", "8f", 0, 0.3492, 0.5653], ["S", "4c", 0, 0.9156, 0.25]], "relaxed_in": "r²SCAN+rVV10", "starting_structure": "a calculated one from the Open Quantum Materials Database"}, "ground_state": {"method": "r²SCAN+rVV10", "program": "our DFT code", "energy_above_hull_meV_per_atom": 78, "magnetic_order": "none"}, "notes_on_the_results": {"notes": ["Part of La 5d lies far down, among the s bands, which pull its lower mark down to −11.0 eV, and can pull its centre too, which comes out at −3.34 eV, so neither is given as a value."]}, "run_times": {"this_property": ["Our DFT code, r²SCAN+rVV10 single point with density of states, 2 runs (12 atoms, 108 k-points, 1,176-point k-mesh for the density of states): 39 to 53 s each on 16 vCPUs (AMD EPYC).", "Of these, the runs added for the analysis of the shells (methods run: r²SCAN+rVV10) used 14 vCPU-minutes.", "Of these, the runs added for the analysis of the band edges (methods run: r²SCAN+rVV10) used 10 vCPU-minutes.", "A calculation may also rest on runs that weren't added for it."]}}